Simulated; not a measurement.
{"series": "Exchange of hydroxide, oxide or water for C₄H₆O₆, to give M(VI) with 1 × L-tartrate, at a net charge of −1", "what_changes": "the element M", "about": "These values are gathered from the members' own records, and the series may have further members that aren't given here. A pair of members is compared in the methods that have both. The methods disagree on it if two put it in opposite orders, each by more than any stated margin, and it's otherwise too close to tell if one is within that margin. Signs are counted likewise. A percentage is null where the mean size is within the margin. Agreement between methods doesn't show that they're right.", "quantities": [{"quantity": "log₁₀ K of exchange, with 12 outer waters", "methods_and_checks": ["Single points in def2-TZVPD and SMD water, with any CCSD(T) in a local approximation (DLPNO) and near its basis limit, on B3LYP-D4's structures and vibrations of the lowest forms that a learned potential proposed, at 25 °C. Any CCSD(T) has ωB97M-V's outer waters. All methods share their arrangements, which scatter by about 6 kJ/mol a solute, so small differences between members may be chance. We found too few measured constants of this sort to check it. As a rough guide, this is the check of our binding constants. Against 553 binding constants that were measured, or follow from measured constants, ωB97M-V's values with 12 outer waters were 2.5 powers of ten off on average (50% of their mean size), with a mean error of +1.8.", {"for": ["Mo", "W"], "about": "The local approximation can err more for a metal's oxo ions than for other species. On seven such reactions it was within 0.04 eV of canonical CCSD(T) for four, and off by 1.0, 2.2 and 2.3 powers of ten for the rest, the last being for HMnO₄'s pKa with no outer waters, which it puts at −2.0 against the canonical −4.3 (about 50% off)."}], "members": [{"member": "Mo", "note": "[MoO₃(OH)]⁻ + C₄H₆O₆ ⇌ [MoO₂(C₄H₄O₆)(OH)(H₂O)]⁻.", "ωB97M-V": 2.7, "PBE0-D3(BJ)": 0.2, "r²SCAN-D4": 1.1, "CCSD(T)": 2.6}, {"member": "Te", "note": "[TeO(OH)₅]⁻ + C₄H₆O₆ ⇌ [Te(C₄H₃O₆)(OH)₄]⁻ + 2 H₂O.", "ωB97M-V": 4.8, "PBE0-D3(BJ)": 7.3, "r²SCAN-D4": 5.2, "CCSD(T)": 5.4}, {"member": "W", "note": "[WO₃(OH)]⁻ + C₄H₆O₆ ⇌ [WO₂(C₄H₄O₆)(OH)]⁻ + H₂O.", "ωB97M-V": 8.0, "PBE0-D3(BJ)": 5.2, "r²SCAN-D4": 7.5, "CCSD(T)": 7.1}], "agreement": {"margin": 0.5, "all methods": {"on_each_member's_sign": {"agree": 2, "disagree": 0, "too_close_to_tell": 1}, "on_each_pair's_order": {"agree": 2, "disagree": 1}}, "PBE0-D3(BJ) against ωB97M-V": {"on_each_member's_sign": {"agree": 2, "disagree": 0, "too_close_to_tell": 1}, "on_each_pair's_order": {"agree": 2, "disagree": 1}, "mean_difference": -0.933, "mean_absolute_difference_as_percent_of_the_mean_size": 50.3, "mean_absolute_difference_in_changes_between_members_as_percent_of_their_mean_size": 100.0}, "r²SCAN-D4 against ωB97M-V": {"on_each_member's_sign": {"agree": 3, "disagree": 0}, "on_each_pair's_order": {"agree": 3, "disagree": 0}, "mean_difference": -0.567, "mean_absolute_difference_as_percent_of_the_mean_size": 16.1, "mean_absolute_difference_in_changes_between_members_as_percent_of_their_mean_size": 37.7}, "CCSD(T) against ωB97M-V": {"on_each_member's_sign": {"agree": 3, "disagree": 0}, "on_each_pair's_order": {"agree": 3, "disagree": 0}, "mean_difference": -0.133, "mean_absolute_difference_as_percent_of_the_mean_size": 10.3, "mean_absolute_difference_in_changes_between_members_as_percent_of_their_mean_size": 28.3}}}, {"quantity": "log₁₀ K of exchange, with no outer waters", "methods_and_checks": ["Single points in def2-TZVPD and SMD water, with any CCSD(T) in a local approximation (DLPNO) and near its basis limit, on B3LYP-D4's structures and vibrations of the lowest forms that a learned potential proposed, at 25 °C. Each species' form was chosen by ωB97M-V, allowing for outer waters, and so needn't be its lowest without them, or in another method. We found too few measured constants of this sort to check it. As a rough guide, this is the check of our binding constants. Against 553 binding constants that were measured, or follow from measured constants, ωB97M-V's values with no outer waters were 9.3 powers of ten off on average (185% of their mean size), with a mean error of +9.3.", {"for": ["Mo", "W"], "about": "The local approximation can err more for a metal's oxo ions than for other species. On seven such reactions it was within 0.04 eV of canonical CCSD(T) for four, and off by 1.0, 2.2 and 2.3 powers of ten for the rest, the last being for HMnO₄'s pKa with no outer waters, which it puts at −2.0 against the canonical −4.3 (about 50% off)."}], "members": [{"member": "Mo", "note": "[MoO₃(OH)]⁻ + C₄H₆O₆ ⇌ [MoO₂(C₄H₄O₆)(OH)(H₂O)]⁻.", "ωB97M-V": 2.8, "PBE0-D3(BJ)": 1.9, "r²SCAN-D4": 4.2, "LC-ωPBE-D3(BJ)": 2.6, "CCSD(T)": 2.7}, {"member": "Te", "note": "[TeO(OH)₅]⁻ + C₄H₆O₆ ⇌ [Te(C₄H₃O₆)(OH)₄]⁻ + 2 H₂O.", "ωB97M-V": 8.7, "PBE0-D3(BJ)": 10.4, "r²SCAN-D4": 10.3, "LC-ωPBE-D3(BJ)": 9.8, "CCSD(T)": 9.3}, {"member": "W", "note": "[WO₃(OH)]⁻ + C₄H₆O₆ ⇌ [WO₂(C₄H₄O₆)(OH)]⁻ + H₂O.", "ωB97M-V": 7.0, "PBE0-D3(BJ)": 5.7, "r²SCAN-D4": 7.3, "LC-ωPBE-D3(BJ)": 7.4, "CCSD(T)": 6.0}], "agreement": {"margin": 0.5, "all methods": {"on_each_member's_sign": {"agree": 3, "disagree": 0}, "on_each_pair's_order": {"agree": 3, "disagree": 0}}, "PBE0-D3(BJ) against ωB97M-V": {"on_each_member's_sign": {"agree": 3, "disagree": 0}, "on_each_pair's_order": {"agree": 3, "disagree": 0}, "mean_difference": -0.167, "mean_absolute_difference_as_percent_of_the_mean_size": 21.1, "mean_absolute_difference_in_changes_between_members_as_percent_of_their_mean_size": 50.8}, "r²SCAN-D4 against ωB97M-V": {"on_each_member's_sign": {"agree": 3, "disagree": 0}, "on_each_pair's_order": {"agree": 3, "disagree": 0}, "mean_difference": 1.1, "mean_absolute_difference_as_percent_of_the_mean_size": 17.8, "mean_absolute_difference_in_changes_between_members_as_percent_of_their_mean_size": 22.0}, "LC-ωPBE-D3(BJ) against ωB97M-V": {"on_each_member's_sign": {"agree": 3, "disagree": 0}, "on_each_pair's_order": {"agree": 3, "disagree": 0}, "mean_difference": 0.433, "mean_absolute_difference_as_percent_of_the_mean_size": 9.2, "mean_absolute_difference_in_changes_between_members_as_percent_of_their_mean_size": 22.0}, "CCSD(T) against ωB97M-V": {"on_each_member's_sign": {"agree": 3, "disagree": 0}, "on_each_pair's_order": {"agree": 3, "disagree": 0}, "mean_difference": -0.167, "mean_absolute_difference_as_percent_of_the_mean_size": 9.2, "mean_absolute_difference_in_changes_between_members_as_percent_of_their_mean_size": 27.1}}}, {"quantity": "the product's shortest bond from the centre to that ligand, in Å", "methods_and_checks": ["B3LYP-D4 in C-PCM water, with no outer waters. Each species' form was chosen by ωB97M-V, allowing for outer waters, and so needn't be its lowest without them, or in another method."], "members": [{"member": "Mo", "note": "In [MoO₂(C₄H₄O₆)(OH)(H₂O)]⁻.", "B3LYP-D4": 1.955}, {"member": "Te", "note": "In [Te(C₄H₃O₆)(OH)₄]⁻.", "B3LYP-D4": 2.009}, {"member": "W", "note": "In [WO₂(C₄H₄O₆)(OH)]⁻.", "B3LYP-D4": 1.958}]}]}